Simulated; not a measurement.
{"formula": "RbCuF5", "space_group": "P4/mmm", "property": "altermagnetism and spin splitting", "method": {"name": "r²SCAN", "program": "dft", "known_error": "Its classing of a given order agreed with a second analysis for all 137 antiferromagnets in our tests, so it is as sure as the calculated order and structure."}, "notes": ["The remaining notes are on the crystal's structure and ground state.", "r²SCAN can choose the wrong magnetic order, or give one to a crystal that really has none."], "caution": "The crystal's structure or ground state is in some doubt; see the notes after the results.", "structure": {"cell": {"a": 5.45, "c": 3.869}, "sites": [["Rb", "1a", 0, 0, 0], ["Cu", "1d", 0.5, 0.5, 0.5], ["F", "1c", 0.5, 0.5, 0], ["F", "4k", 0.2718, 0.2718, 0.5]], "relaxed_in": "r²SCAN", "starting_structure": "a calculated one from the Alexandria database"}, "values": {"is_altermagnet": false, "largest_spin_moment_within_a_sphere_μB": 0.37}, "ground_state": {"method": "r²SCAN", "program": "dft", "energy_above_hull_meV_per_atom": 21, "magnetic_order": "antiferromagnetic"}, "notes_on_the_results": {"notes": ["In the calculated order, spins are opposed in all of the Cu–Cu pairs at 3.87 Å and in all at 5.45 Å. The real crystal's pattern can be another.", "It isn't an altermagnet, since a translation takes one spin's atoms to the other's, which makes the two spins' bands the same at every k-point. None of the orders that were searched is one.", "The remaining notes are on the crystal's structure and ground state.", "Without a U, the gap in r²SCAN of a compound with moments on an open d shell can be several times too narrow."]}}